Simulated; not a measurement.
{"formula": "C14H10Br2N2", "space_group": "P2_1/c", "property": "band gap", "method": {"name": "HSE06, without phonons or spin–orbit coupling, but for the values that name the coupling", "program": "dft", "known_error": ""}, "notes": ["Coordinates of k are in the reciprocal axes of the conventional cell."], "values": {"band_gap_eV": 2.95, "gap_type": "indirect", "valence_top_at": "Γ", "conduction_bottom_at": "zone-boundary point k = (0.5, 0.5, 0)", "least_direct_gap_eV": 3.19, "least_direct_gap_at": "zone-boundary point k = (0.5, 0, 0)", "band_gap_with_spin_orbit_eV": 2.95}, "structure": {"cell": {"a": 6.81, "b": 3.885, "c": 23.131, "beta": 90.05}, "sites": [["C", "4e", -0.0119, 0.0864, 0.3228], ["C", "4e", 0.0496, 0.2318, 0.4387], ["C", "4e", 0.1264, 0.6783, 0.5868], ["C", "4e", 0.1575, 0.7523, 0.645], ["C", "4e", 0.1648, 0.0013, 0.349], ["C", "4e", 0.2004, 0.069, 0.4076], ["C", "4e", 0.3804, 0.529, 0.9368], ["H", "4e", 0.0359, 0.5283, 0.2224], ["H", "4e", 0.0768, 0.2198, 0.9841], ["H", "4e", 0.2389, 0.551, 0.5614], ["H", "4e", 0.2949, 0.6847, 0.6658], ["H", "4e", 0.4879, 0.6856, 0.9138], ["N", "4e", 0.4125, 0.0638, 0.4895], ["Br", "4e", 0.3613, 0.7029, 0.8013]], "relaxed_in": "r²SCAN+rVV10", "starting_structure": "a measured one from the Crystallography Open Database"}, "ground_state": {"method": "r²SCAN+rVV10", "program": "dft", "energy_above_hull_meV_per_atom": 359, "band_gap_eV": 2.29, "magnetic_order": "none"}, "notes_on_the_results": {"notes": ["Spin–orbit coupling doesn't change the gap in r²SCAN on this structure, and so is taken not to change HSE06's.", "The remaining notes are on the crystal's structure and ground state.", "Its volume ends 7% smaller than in the measured structure from which it began. The calculation leaves out thermal and zero-point expansion."]}, "run_times": {"this_property": ["HSE06 single point with band energies (56 atoms, 18 k-points, bands at 8 k-points): 19 s on 32 vCPUs (AMD EPYC).", "r²SCAN single point, 2 runs (56 atoms): 6 s (18 k-points) and 11 s (60 k-points) on 16 vCPUs (AMD EPYC).", "r²SCAN single point with band energies, 3 runs (56 atoms, 18 k-points): from 7 s (bands at 10 k-points) to 18 s (bands at 23 k-points) on 16 vCPUs (AMD EPYC), summing to 38 s.", "r²SCAN+SOC single point with band energies (56 atoms, 18 k-points, with a search for the band edges over many further k-points): 21 s on 16 vCPUs (AMD EPYC).", "Together these used 30 vCPU-minutes.", "Of these, the runs added for a study of the band edges with spin–orbit coupling (methods run: r²SCAN, r²SCAN+SOC) used 20 vCPU-minutes.", "A calculation may also rest on runs that weren't added for it."]}}